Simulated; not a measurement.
{"formula": "La5Co2Cu", "space_group": "I4/mcm", "property": "relaxed structure and formation energy", "method": {"name": "r²SCAN", "program": "dft", "known_error": "On magnetic metals in our tests, it missed measured formation enthalpies by 0.08 eV per atom and volumes by 2% on average. Its competing phases and elements may have used any of our builds. Put on one zero, their energies agreed within 0.13 meV per atom in nine of ten, but about one magnetic run in fifty ended in another state."}, "notes": ["A learned potential took the relaxation's first steps, and DFT finished it. No distortion of lower symmetry was looked for, except any that an order of spins or orbitals brings, so the crystal may be unstable against one.", "The hull is built from a list of measured and predicted phases of these elements, in the same method. Most of those were relaxed by a learned potential and then loosely by DFT, which in a few left the potential's cell as it was.", "In our tests the cohesive energies of 22 transition metals missed by 0.4 eV per atom on average, and a compound carries its elements' errors in proportion.", "The states at the Fermi level are averaged over about 0.1 eV.", "A label such as La1 counts that element's sites, in the structure's order.", "The formation energy is relative to double hcp La, ferromagnetic fcc Co (lower in r²SCAN than its usual form) and fcc Cu.", "Our list of phases has no other structure of this formula, so none was compared.", "r²SCAN puts the magnetic metals Cr, Fe and Co too low in energy beside many of their compounds, so one that has been made can seem unstable, most of all where that element is among its competing phases. In our tests, the formation energies of CoSb, Co₂P, Zr₂Co, HfCo₂, FeGe, FeSi and Cr₃Si lay about 0.1 to 0.2 eV per atom above measured ones, but those of Pt's alloys with Cr or Fe (CrPt₃, FePt, FePt₃ and Fe₃Pt) lay about as far below.", "r²SCAN can give a metal moments that are too large, or that the real one lacks, and can choose the wrong order."], "caution": "Some of these results are doubtful; see the notes after them.", "values": {"formation_energy_eV_per_atom": 0.014, "energy_above_hull_meV_per_atom": 99, "cohesive_energy_eV_per_atom": 4.11, "band_gap_eV": 0.0, "states_at_fermi_level_per_eV_per_atom": 0.95, "unenhanced_sommerfeld_coefficient_mJ_per_K2_per_mol_of_atoms": 2.25, "density_g_per_cm3": 6.96, "volume_Å3_per_atom": 26.11, "magnetic_order": "antiferromagnetic", "kind_of_order_is_decided_in_this_method": true, "net_moment_μB_per_formula_unit": 0.0, "dimensions_of_bonding": 3, "is_polar": false, "nearest_neighbours_Å": {"Co–Co": 2.89, "La–Co": 2.94, "La–Cu": 3.33}, "neighbours": {"La1": "4 Co at 3.11 Å, 2 Cu at 3.34 Å and 8 La at 3.48 Å", "La2": "3 Co (2 at 2.94 and 1 at 2.97 Å), 2 Cu at 3.33 Å and 7 La at 3.48 to 3.97 Å", "Co": "1 Co at 2.89 Å and 8 La (4 at 2.94, 2 at 2.97 and 2 at 3.11 Å)", "Cu": "10 La (8 at 3.33 and 2 at 3.34 Å)"}, "lowest_mixture_of_other_formulas": [{"formula": "La4Co", "space_group": "I4_1/amd", "share_of_atoms": 0.417, "formation_energy_eV_per_atom": -0.05, "structure_is_from": "Alexandria"}, {"formula": "LaCo", "space_group": "P6_3/mmc", "share_of_atoms": 0.333, "formation_energy_eV_per_atom": -0.07, "structure_is_from": "our own calculations"}, {"formula": "LaCu", "space_group": "Pnma", "share_of_atoms": 0.25, "formation_energy_eV_per_atom": -0.162, "structure_is_from": "the Materials Project"}], "energy_above_that_mixture_meV_per_atom": 99}, "structure": {"cell": {"a": 7.911, "c": 13.351}, "sites": [["La", "4c", 0, 0, 0], ["La", "16l", 0.1614, 0.6614, 0.1363], ["Co", "8h", 0.3709, 0.8709, 0], ["Cu", "4a", 0, 0, 0.25]], "relaxed_in": "r²SCAN", "before_relaxation": {"source": "a calculated one from the Alexandria database", "space_group": "I4/mcm", "cell": {"a": 7.778, "c": 13.828}, "sites": [["La", "4c", 0, 0, 0], ["La", "16l", 0.163, 0.663, 0.1338], ["Co", "8h", 0.3683, 0.8683, 0], ["Cu", "4a", 0, 0, 0.25]]}}, "notes_on_the_results": {"notes": ["In its magnetic order, a distortion strains the crystal by up to 1.3% and shifts atoms by up to 0.02 Å, which is averaged out in the structure that is given."]}, "run_times": {"relaxation_and_ground_state": ["The learned potential PET-OMat, first guess at the structure, which DFT may not use (16 atoms): 14 s on 4 vCPUs (AMD EPYC).", "r²SCAN single point, 6 runs (16 atoms): from 17 s (75 k-points, light settings) to 1.8 min (3×3×3 k-mesh, spin-polarised) on 4 vCPUs (Intel Xeon), summing to 6.6 min.", "r²SCAN single point, 23 runs: from 22 s (16 atoms, 75 k-points, spin-polarised, light settings) to 5.1 min (32 atoms, 64 k-points, spin-polarised, light settings) on 16 vCPUs, summing to 37 min.", "r²SCAN relaxation, 5 runs: from 30 s (16 atoms, 5×5×5 k-mesh, 6 steps) to 7.7 min (32 atoms, 60 k-points, spin-polarised, 8 steps) on 16 vCPUs (Intel Xeon), summing to 15 min.", "r²SCAN single point with band energies (32 atoms, 128 k-points, bands at 76 k-points, spin-polarised): 7.6 min on 16 vCPUs (Intel Xeon).", "Together these used 16 vCPU-hours."]}}